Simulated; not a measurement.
{"formula": "YScO2Se", "space_group": "P2_1/m", "property": "point defect", "of": {"defect": "Zr on Y's site"}, "method": {"name": "HSE06 supercell at one k-point, with the atoms held where r²SCAN left them after a search in PBEsol, and corrected for its size", "program": "VASP 6.6.1, with our DFT code for the band gap and the permittivities, and pydefect 0.10.1 for the correction"}, "notes": ["Charges from +1 to −1 were calculated, in a supercell of 60 atoms whose images lie 10.1 Å apart. There, at one mean-value k-point, away from Γ, VASP relaxed eleven defect structures with PBEsol, and then, with r²SCAN, the best at each charge that the defect held. A relaxation stops, often at its first step in the second functional, once it is predicted to gain under 4 meV more in the first or 8 meV in the second, and that gain is counted. One that runs out of steps may have up to 50 meV left. The size correction (after Kumagai and Oba) uses a static permittivity of 11 to 21 by axis.", "VASP then ran HSE06 on four of the defect's structures and on the perfect cell, with the atoms held. Those are the states that were stable in r²SCAN or might become so, with any other spin that lay lowest in PBEsol but that neither of the two could hold, and the hybrid hasn't tested any other charge. The valence-band top is the perfect cell's highest level, moved by r²SCAN's step from its k-point to the true top, and the gap of 3.2 eV is HSE06's by our DFT code.", "Only the nearest neighbours are listed, so longer bonds may be left out.", "The remaining notes are on the crystal's structure and ground state.", "The gap in r²SCAN is typically 20 to 30% too narrow, by our tests."], "caution": "Some of these results are doubtful; see the notes after them.", "values": {"host_band_gap_eV": 3.25, "stable_charges": [1, 0], "further_charges_may_be_stable": true, "transition_levels": [{"charges": "+1/0", "above_valence_band_eV": 2.81, "below_conduction_band_eV": 0.44}]}, "structure": {"cell": {"a": 6.378, "b": 3.935, "c": 7.322, "beta": 110.66}, "sites": [["Y", "2e", 0.1879, 0.25, 0.4343], ["Sc", "2e", 0.1562, 0.25, 0.9269], ["O", "2e", 0.9691, 0.25, 0.1038], ["O", "2e", 0.9861, 0.25, 0.6333], ["Se", "2e", 0.5328, 0.25, 0.2551]], "relaxed_in": "r²SCAN", "starting_structure": "a calculated one from the Alexandria database"}, "ground_state": {"method": "r²SCAN", "program": "our DFT code", "energy_above_hull_meV_per_atom": 5, "magnetic_order": "none"}, "notes_on_the_results": {"notes": ["As the Fermi level rises through the gap, the defect's charge goes from +1 to 0. (+1/0) lies 2.81 eV above the valence-band top and 0.44 eV below the conduction-band bottom. No negative state was found to be stable in the gap (but no starting structure put a second electron into the first one's distortion).", "Counting from the valence-band top, the study from r²SCAN's energies, in the same gap, has (+1/0) at 2.58 eV. That study's energy at a charge of 0 isn't plain r²SCAN's, whose self-interaction tends to spread a carrier. The trapped electron's energy is taken from its orbital, as calculated in the same structure without that carrier.", "At a charge of +1, it has 4 O at 2.09 to 2.16 Å and 3 Se at 2.78 to 3.04 Å, where Y had 4 O at 2.23 to 2.33 Å and 3 Se at 2.93 to 3.06 Å. At a charge of 0, with one unpaired electron and 75% of the atoms' spin on one Zr, it has 4 O at 2.13 to 2.28 Å and 3 Se at 2.85 to 3.07 Å, where Y had 4 O at 2.23 to 2.33 Å and 3 Se at 2.93 to 3.06 Å.", "With self-interaction taken out, the study in r²SCAN traps an electron 0.67 eV from the conduction-band bottom, at a charge of 0. Methods can differ by half an eV or more on such a carrier, even on one structure.", "Where Zr has a partly filled d or f shell, its levels are less sure, since its structures and spins come from semilocal functionals, and a hybrid too can misplace such a shell. At a charge of −1 the extra electrons spread widely from each of the search's usual starting structures that settled in PBEsol, whose conduction band lies too low. So four distorted starting structures were relaxed again at a k-point where that band lies 0.41 eV higher. None gave a settled structure with those electrons localised in the gap. A DX centre isn't ruled out.", "HSE06 often makes so wide a gap too narrow, by a few tenths of an eV or, in the widest, by over 2 eV, so levels may lie further from one edge or both than is given, and one just inside the true gap may be missed."], "on_the_method": {"known_error": "Twenty donors' levels were 0.13 eV from measured ones on average, but the eight deeper than 0.1 eV were 0.3 off and the worst 1.2."}}, "run_times": {"this_property": ["Our DFT code, r²SCAN single point (10 atoms, 54 k-points): 9 s on 4 vCPUs (AMD EPYC).", "Our DFT code, HSE06 single point with band energies (10 atoms, 54 k-points, bands at 3 k-points): 46 s on 16 vCPUs (AMD EPYC).", "Our DFT code, r²SCAN single point with band energies (10 atoms, 120 k-points, bands at 4 k-points): 12 s on 4 vCPUs (AMD EPYC).", "Our DFT code, r²SCAN DFPT Γ-point phonons, permittivity and Born charges with their ground state (10 atoms, 54 k-points, further k-points of its own for the field's response): 26 s on 16 vCPUs (AMD EPYC).", "pydefect, finite-size charge corrections, 20 runs: 2 to 4 s each on 4 vCPUs, summing to 48 s.", "Its runs, timed or not, include those on the perfect crystal, and the semilocal search for the defect's structures."]}}